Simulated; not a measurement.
{"formula": "Au4In3Sn3", "space_group": "P3m1", "property": "orbital make-up of the electronic states", "method": {"name": "r²SCAN, with Löwdin's projections of the states", "program": "our DFT code", "known_error": "In our tests on 61 crystals, our DFT code and VASP agreed within 0.05 eV on a centre and 1 point on a share nine times in ten, but another choice of orbitals often changes a share by 10 to 60% of itself, and typically moves a centre by 0.1 eV, or by 0.3 for an early metal's d and 0.7 for a metal's p."}, "notes": ["Our DFT code projects the states on free atoms' orbitals, made orthogonal by Löwdin's method, and our own script averages over energy, so counts and shares are approximate.", "A shell's centre is the mean energy of the middle 80% of its filled states, over all its element's atoms, and its marks are the means around their 10% and 90% points. Its count includes its share of the bonds, so a formally empty shell has one too.", "Energies are from the Fermi level, and states are counted down to −12 eV, or −17 for In 5s, In 5p, Sn 5s and Sn 5p. A shell may have gaps between its marks, so its centre is a mean and needn't be a level. Weight in a distant band can pull a mark far out, and the centre too.", "Densities of states are of both spins, and are converged to about 5%, except beside narrow peaks and in dips. Those at the Fermi level are averaged over about 0.1 eV, so beside a steep edge they take in its tail.", "The rest of the states lies in shells that aren't named, such as most elements' outer s, or in no orbital, as between the atoms. Most metals' empty p shells aren't projected on, so their neighbours' counts and shares take in part of that weight.", "These states are calculated without spin–orbit coupling, which would split Au 5d, In 5p and Sn 5p."], "structure": {"cell": {"a": 4.526, "c": 13.309}, "sites": [["Au", "1a", 0, 0, 0], ["Au", "1a", 0, 0, 0.2146], ["Au", "1b", "1/3", "2/3", 0.5003], ["Au", "1b", "1/3", "2/3", 0.7129], ["In", "1a", 0, 0, 0.43], ["In", "1a", 0, 0, 0.7864], ["In", "1b", "1/3", "2/3", 0.9256], ["Sn", "1b", "1/3", "2/3", 0.2875], ["Sn", "1c", "2/3", "1/3", 0.0989], ["Sn", "1c", "2/3", "1/3", 0.6087]], "relaxed_in": "r²SCAN", "starting_structure": "a calculated one from the Alexandria database"}, "values": {"filled_shells": {"Au 5d": {"electrons_per_atom": 9.6, "centre_eV": -5.27, "lower_mark_eV": -6.4, "upper_mark_eV": -4.0}, "In 5s": {"electrons_per_atom": 1.3, "centre_eV": -5.55, "lower_mark_eV": -8.8, "upper_mark_eV": -1.2}, "In 5p": {"electrons_per_atom": 2.0, "centre_eV": -3.87, "lower_mark_eV": -8.5, "upper_mark_eV": -0.6}, "Sn 5s": {"electrons_per_atom": 1.6, "centre_eV": -7.0, "lower_mark_eV": -9.7, "upper_mark_eV": -1.9}, "Sn 5p": {"electrons_per_atom": 2.6, "centre_eV": -3.43, "lower_mark_eV": -7.1, "upper_mark_eV": -0.6}}, "states_at_the_fermi_level_per_eV_per_atom": 0.33, "mean_states_per_eV_per_atom_in_ranges_from_the_fermi_level": {"−1.5 to 0 eV": 0.37, "−0.3 to 0 eV": 0.32, "0 to 0.3 eV": 0.36, "0 to 1.5 eV": 0.35}, "shares_at_the_fermi_level_percent": {"Sn 5p": 34, "In 5p": 24, "Au 5d": 11, "In 5s": 10, "Sn 5s": 8, "the rest": 12}, "states_at_the_fermi_level_per_eV_per_atom_of_its_element": {"Au 5d": 0.089, "In 5s": 0.11, "In 5p": 0.27, "Sn 5s": 0.091, "Sn 5p": 0.38}}, "ground_state": {"method": "r²SCAN", "program": "our DFT code", "energy_above_hull_meV_per_atom": 10, "magnetic_order": "none"}, "notes_on_the_results": {"notes": ["Within 1.5 eV of the Fermi level the density of states, per eV and atom and averaged over about 0.1 eV, is highest (0.43) at −1.20 eV. Within 1.5 eV of the Fermi level it is lowest (0.30) at −0.05 eV."]}, "run_times": {"this_property": ["Our DFT code, r²SCAN single point with density of states (10 atoms, 243 k-points, 1,445-point k-mesh for the density of states): 41 s on 16 vCPUs (AMD EPYC)."]}}